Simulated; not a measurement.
{"formula": "Eu2Sc2Ge2O", "space_group": "I4/mmm", "property": "plasma frequency and Fermi velocity", "method": {"name": "r²SCAN", "program": "The DFT code and BoltzTraP2 26.3.1", "known_error": "In our tests on 28 metals, its plasma frequencies missed the measured ones by 13% in the median and were mostly too high, most of all in the magnets Fe and FeSn, at 1.7 and 2.6 times the measured."}, "notes": ["BoltzTraP2 interpolated the bands from 840 irreducible k-points. The sums over the Fermi surface are at 300 K, without spin–orbit coupling. The plasma frequency is Drude's, unscreened. All electrons are taken to have one mean free path λ, which isn't calculated. Correlations that make electrons heavier are left out.", "r²SCAN puts europium's filled 4f states too high, so the real crystal may be a semiconductor, with no Fermi surface.", "These are the figures of the magnetic order that is given, and can change much with that order.", "The remaining notes are on the crystal's structure and ground state.", "r²SCAN can make the volume of a compound of divalent Eu 5% too small. It also binds trivalent Eu too weakly, by about 0.6 eV for each Eu atom beyond its usual error, in our test against measurement.", "r²SCAN can choose the wrong magnetic order in a metal."], "caution": "Some of these results are doubtful; see the notes after them.", "values": {"plasma_frequency_eV": 1.17, "rms_fermi_velocity_1e5_m_per_s": 2.67, "resistivity_times_mean_free_path_1e-16_ohm_m2": 105, "lowest_plasma_frequency_eV": 0.95, "highest_plasma_frequency_eV": 1.26, "resistivity_times_mean_free_path_along_best_axis_1e-16_ohm_m2": 93.8, "resistivity_times_mean_free_path_along_worst_axis_1e-16_ohm_m2": 138, "spin_polarisation_of_current_percent": -17}, "structure": {"cell": {"a": 4.351, "c": 15.887}, "sites": [["Eu", "4e", 0, 0, 0.1712], ["Sc", "4c", 0, 0.5, 0], ["Ge", "4e", 0, 0, 0.3777], ["O", "2a", 0, 0, 0]], "relaxed_in": "r²SCAN", "starting_structure": "a guess, made by putting other elements into another crystal's structure, and relaxing or resizing it with learned potentials"}, "ground_state": {"method": "r²SCAN", "program": "dft", "energy_above_hull_meV_per_atom": 0, "magnetic_order": "ferromagnetic", "kind_of_order_is_decided_in_this_method": false}, "notes_on_the_results": {"notes": ["The plasma frequency is 1.26 eV in the ab plane and 0.95 along c, with a root mean square of 1.17.", "The resistivity times λ is 93.8 × 10⁻¹⁶ Ω m² in the ab plane and 138 along c, with a harmonic mean of 105.", "The mean plasma frequency is 0.75 eV for the majority spin and 0.89 eV for the minority spin, which add in squares. In these sums the two spins have 0.09 and 0.06 states per eV and atom, with root-mean-square velocities of 2.24 and 3.19 × 10⁵ m/s. With one relaxation time, the current's spin polarisation is 17%, in favour of the minority spin.", "In this method it has few carriers, whose number rests on a slight overlap of the bands, so these figures are only rough.", "The remaining notes are on the crystal's structure and ground state.", "The magnetic order is undecided, since the lowest states are too close to rank with confidence.", "r²SCAN puts europium's filled 4f states too high, which often closes a gap, and then makes its magnetic order unreliable. In that functional the crystal's electrons nearly fill whole bands, so the real one may well be a semiconductor."]}, "run_times": {"this_property": ["r²SCAN single point with band energies, 8 runs (7 atoms, 576 k-points, spin-polarised): from 10 s (bands at 60 k-points) to 47 s (bands at 420 k-points) on 16 vCPUs, summing to 3.2 min.", "BoltzTraP2, band interpolation and Boltzmann transport, 4 runs (7 atoms, 22 bands): from 7 s (60 irreducible k-points) to 13 s (840 irreducible k-points) on 4 vCPUs (Intel Xeon), summing to 37 s.", "Together these used 53 vCPU-minutes."]}}